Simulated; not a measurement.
{"series": "About 7.5 foreign atoms per nm² between two crystals of TaSi2(0001)", "what_changes": "their element", "about": "These values are gathered from the members' own records, and the series may have further members that aren't given here. A pair of members is compared in the methods that have both. The methods disagree on it if two put it in opposite orders, each by more than any stated margin, and it's otherwise too close to tell if one is within that margin. Signs are counted likewise. A percentage is null where the mean size is within the margin. Agreement between methods doesn't show that they're right.", "quantities": [{"quantity": "the specific resistance at 300 K, in fΩ m²", "methods_and_checks": ["Landauer transmission at zero bias between perfect leads, by plane-wave DFT, with every method on one structure. The value is 1/G − (1/G₁ + 1/G₂)/2, where G₁ and G₂ are the ballistic conductances of the two leads alone. A join with foreign atoms is in the lowest form that was found with the conductors' faces free to rearrange, and not as a process would leave it. Leads of one conductor are aligned or twinned, so their clean join has no ordinary grain boundary and little or no resistance, whereas two conductors' has its own. Its values can differ twofold between nearly tied forms, or between repeats. This method missed its lab check. On sharp joins of 27 pairs of elemental metals, the main method differed from the resistances measured in cold, mostly sputtered multilayers by a factor of 1.8 on average, with 16 too high, and several off by over threefold. A magnet counted by a quarter of the sum of its two spins' resistances. Without the 4 pairs that mix most in those samples the mean factor was 1.6. Where two pairs' measurements differ by over 75%, it ordered them rightly 83% of the time. Through a layer of h-BN it was many orders of magnitude under the one measurement, whose transferred sheet may not have been in clean contact. We found no usable measurement for a conducting liner, a residue or a compound's join."], "agreement": {"margin": 0.02, "all methods": {"on_each_pair's_order": {"agree": 3, "disagree": 0}}, "PBEsol against r²SCAN": {"on_each_pair's_order": {"agree": 3, "disagree": 0}, "mean_difference": -0.517, "mean_absolute_difference_as_percent_of_the_mean_size": 6.9}, "LAK against r²SCAN": {"on_each_pair's_order": {"agree": 3, "disagree": 0}, "mean_difference": 0.247, "mean_absolute_difference_as_percent_of_the_mean_size": 3.3}, "PBEsol+SOC against r²SCAN": {"on_each_pair's_order": {"agree": 3, "disagree": 0}, "mean_difference": -0.57, "mean_absolute_difference_as_percent_of_the_mean_size": 7.6}}}, {"quantity": "the least work of separation that was found, with the foreign atoms free to take either face, in J/m²"}]}